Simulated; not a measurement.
{"formula": "Ti4AgC3", "space_group": "P6_3/mmc", "property": "magnetic ground state among collinear orders", "method": {"name": "r²SCAN", "program": "dft", "known_error": "On metals with no moment on V to Ni or in an f shell in our tests, it told rightly whether a magnet has a net moment or is an antiferromagnet in 4 of 7, gave moments to 7 of 18 that have no magnetic order, and made weak magnets' moments several times too large."}, "notes": ["The moments are spins alone, and a site's is that within a sphere whose radius is about 0.4 of its atom's shortest bond.", "A label such as Ti1 counts that element's sites, in the structure's order."], "caution": "Some of these results are doubtful; see the notes after them.", "structure": {"cell": {"a": 3.07, "c": 23.906}, "sites": [["Ti", "4e", 0, 0, 0.151], ["Ti", "4f", "1/3", "2/3", 0.0502], ["Ag", "2c", "1/3", "2/3", 0.25], ["C", "2a", 0, 0, 0], ["C", "4f", "1/3", "2/3", 0.6069]], "relaxed_in": "r²SCAN", "starting_structure": "a calculated one, made by putting other elements into a structure from the Materials Project or the Crystallography Open Database and relaxing it with the learned potential PET-OMat"}, "values": {"magnetic_order": "ferromagnetic", "kind_of_order_is_decided_in_this_method": false, "net_moment_μB_per_formula_unit": 0.25, "magnetisation_T": 0.029, "site_moments_μB": {"Ti1": 0.05}, "spin_polarisation_at_fermi_level_percent": -15, "list_of_orders": [{"order": "parallel spins", "energy_meV_per_magnetic_atom": -2.2}, {"order": "no moments", "energy_meV_per_magnetic_atom": 0}]}, "ground_state": {"method": "r²SCAN", "program": "dft", "energy_above_hull_meV_per_atom": 47}, "notes_on_the_results": {"notes": ["By their coarse meshes of k-points, the list's energies can be several meV off.", "The polarisation is averaged over about 0.1 eV, and is negative since it favours the minority spin.", "The magnetic order is undecided, since the lowest states are too close to rank with confidence. The values are for one of them. DFT often gives a metal weak moments that the real one lacks, so this one's may not be real.", "This is the lowest state found from eight collinear starts. The list's distances and energies, per magnetic atom, are from rougher runs with fewer k-points, on the structure relaxed from parallel spins. With the full k-points, and relaxed only where that promised a gain, the best other state lies 0.7 meV per magnetic atom higher. The atoms that count as magnetic here are half of the Ti."]}}